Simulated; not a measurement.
{"formula": "ZnMnF4", "space_group": "Pnc2", "property": "piezoelectric response", "method": {"name": "r²SCAN+U (U = 1.7 eV on Mn), from the Berry phases and stresses of strained cells, the Born charges and the vibrations at Γ, at 0 K, with those charges from Berry phases, and with the electronic permittivity in HSE06, in its magnetic order", "program": "dft", "known_error": "In our tests of r²SCAN on three crystals like wurtzite, d₃₃ was 2 to 20% from the measured one, and a soft crystal's coefficients, or those whose electrons' and atoms' parts largely cancel, can be much further off; none of those tests was on a magnet."}, "notes": ["Perturbation theory here doesn't take r²SCAN with spin, so the electronic permittivity, on which k² and g rest in part, is HSE06's. In our tests HSE06's electronic permittivity was 5% below the measured one in MnO, and 7 to 25% below PBEsol+U's in four oxides.", "The coefficients are the independent ones of one domain, in Voigt's notation, with x along a and y in the plane of a and b. e is for a held strain, and d for a free crystal. Both change sign in the inverted crystal.", "The remaining notes are on the crystal's structure and ground state.", "In our tests on five chlorides and bromides, the gap in r²SCAN with a U was up to 1.5 eV too narrow. We have tested no fluoride, whose gap may be several eV too narrow.", "r²SCAN+U can choose the wrong magnetic order, or give one to a crystal that really has none."], "values": {"largest_longitudinal_e_C_per_m2": 0.34, "largest_longitudinal_d_pC_per_N": 6.5, "largest_shear_d_pC_per_N": 13.6, "size_of_hydrostatic_d_pC_per_N": 1.5, "largest_longitudinal_g_mV_m_per_N": 87.3, "largest_thickness_coupling_k2_percent": 1.3, "largest_shear_thickness_coupling_k2_percent": 5.5, "largest_clamped_film_e31f_C_per_m2": 0.33, "largest_harvesting_figure_GPa": 1.5, "e_C_per_m2": {"e15": -0.32, "e24": -0.11, "e31": -0.06, "e32": -0.01, "e33": -0.27}, "d_pC_per_N": {"d15": -13.6, "d24": -2.5, "d31": -0.5, "d32": 3.1, "d33": -4.1}, "elastic_constants_GPa": {"C11": 142, "C12": 86.8, "C13": 64.0, "C22": 121, "C23": 83.8, "C33": 120, "C44": 42.8, "C55": 23.2, "C66": 38.9}}, "structure": {"cell": {"a": 5.258, "b": 4.83, "c": 5.726}, "sites": [["Zn", "2a", 0, 0, 0], ["Mn", "2b", 0.5, 0, 0.3369], ["F", "4c", 0.1631, 0.2385, 0.2721], ["F", "4c", 0.3202, 0.7184, 0.5535]], "relaxed_in": "r²SCAN+U (U = 1.7 eV on Mn)", "starting_structure": "a calculated one from the Alexandria database"}, "ground_state": {"method": "r²SCAN+U", "program": "dft", "energy_above_hull_meV_per_atom": 5, "magnetic_order": "antiferromagnetic"}, "notes_on_the_results": {"notes": ["The longitudinal e is largest in size along (x, y, z) = (0.68, 0.00, 0.74), at −0.34 C/m². Of that, +0.02 comes from the electrons with the atoms held, and −0.36 from the atoms' shifts, to which the vibration at 101 cm⁻¹ (85% F and 14% Mn, by kinetic energy) gives −0.21.", "A plate's most nearly longitudinal thickness vibration has a coupling k² of up to 1.3%, with the plate's normal along (x, y, z) = (0.63, 0.00, 0.78). Along it, the static permittivity with the cell held is 8.0, and the stiffness against stretching is 119 GPa. A shear thickness vibration's k² is up to 5.5%, with the normal along a. Its motion is along (x, y, z) = (0.00, 0.00, 1.00), with an e of 0.32 C/m² in size and a stiffness at zero field of 23.2 GPa. The static permittivity along that normal is 8.4.", "In a film that its substrate holds in the plane, the transverse coefficient e₃₁,f, which is the charge on its faces for a stretch in the plane, is up to 0.33 C/m² in size, with the film's normal along (x, y, z) = (0.82, 0.00, 0.57). With that normal, e₃₁,f is +0.33 C/m² for a stretch along (x, y, z) = (−0.57, 0.00, 0.82), against +0.23 for one across that. Of the +0.33, 0.00 comes from the electrons with the atoms held, and +0.33 from the atoms' shifts, to which the vibration at 101 cm⁻¹ (85% F and 14% Mn, by kinetic energy) gives +0.39. The harvesting figure e₃₁,f²/ε is up to 1.5 GPa, with the normal along (x, y, z) = (0.82, 0.00, 0.58), where the film's relative permittivity is 8.3.", "In size, the largest longitudinal d is 6.5 pC/N, along (x, y, z) = (0.73, 0.00, 0.69). The largest voltage coefficient g of a plate with electrodes on its faces, which is d over the free crystal's permittivity, both along its normal, is 87.3 mV m/N, along (x, y, z) = (0.70, 0.00, 0.71). The largest shear coefficient of any cut is 13.6 pC/N in size, with the field along a, and the shear in a plane that contains the field. The hydrostatic coefficient, which is the polarisation that an equal pressure on all sides gives, is 1.5 pC/N in size. For a field along the polar axis, in whichever sense gives the larger result, the least of the three principal strain coefficients is −3.1 pC/N.", "For comparison, the crystal was relaxed again and calculated wholly in PBEsol, with a U of 3.9 eV on Mn. Its volume there is 0.6% larger. Its gap on the k-mesh is then 3.12 eV. That gives a largest longitudinal e of 0.33 C/m² and d of 6.2 pC/N. That relaxation, and any run in PBEsol with phonons or Berry phases, count in this record's times, but not in its values."]}, "run_times": {"this_property": ["r²SCAN+U finite-difference Γ-point phonons with their ground state (12 atoms, 72 k-points, spin-polarised): 2.9 min on 16 vCPUs (Intel Xeon).", "r²SCAN+U single point with Berry-phase polarisation, 4 runs (12 atoms, spin-polarised): from 21 s (100 k-points) to 37 s (5×5×5 k-mesh) on 4 vCPUs, summing to 2.2 min.", "r²SCAN+U single point with Berry-phase polarisation, 22 runs (12 atoms, spin-polarised): from 7 s (100 k-points) to 25 s (5×5×5 k-mesh) on 16 vCPUs, summing to 4.5 min.", "HSE06 single point (12 atoms, 3×3×3 k-mesh, spin-polarised): 28 s on 16 vCPUs (Intel Xeon).", "HSE06 DFPT permittivity and Born charges with their ground state (12 atoms, 3×3×3 k-mesh, further k-points of its own for the field's response, spin-polarised): 3.9 min on 16 vCPUs (Intel Xeon).", "PBEsol+U single point, 2 runs (12 atoms, spin-polarised): 12 s (72 k-points) and 33 s (256 k-points) on 4 vCPUs.", "PBEsol+U relaxation (12 atoms, 72 k-points, spin-polarised, 5 steps): 10 s on 16 vCPUs (Intel Xeon).", "PBEsol+U single point with band energies, 2 runs (12 atoms, 256 k-points, spin-polarised): 22 s (bands at 40 k-points) and 31 s (bands at 138 k-points) on 16 vCPUs (Intel Xeon).", "PBEsol+U DFPT Γ-point phonons, permittivity and Born charges with their ground state (12 atoms, 72 k-points, further k-points of its own for the field's response, spin-polarised): 55 s on 16 vCPUs (Intel Xeon).", "PBEsol+U single point with Berry-phase polarisation, 7 runs (12 atoms, 5×5×5 k-mesh, spin-polarised): 18 to 32 s each on 4 vCPUs (Intel Xeon), summing to 3.1 min.", "Together these used 4.1 vCPU-hours."]}}